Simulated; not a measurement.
{"formula": "Ni3AuSi6", "space_group": "R-3m", "property": "orbital make-up of the electronic states", "method": {"name": "r²SCAN, with Löwdin's projections of the states", "program": "our DFT code", "known_error": "In our tests on 61 crystals, our DFT code and VASP agreed within 0.05 eV on a centre and 1 point on a share nine times in ten, but another choice of orbitals often changes a share by 10 to 60% of itself, and typically moves a centre by 0.1 eV, or by 0.3 for an early metal's d and 0.7 for a metal's p."}, "notes": ["Our DFT code projects the states on free atoms' orbitals, made orthogonal by Löwdin's method, and our own script averages over energy, so counts and shares are approximate.", "A shell's centre is the mean energy of the middle 80% of its filled states, over all its element's atoms, and its marks are the means around their 10% and 90% points. Its count includes its share of the bonds, so a formally empty shell has one too.", "Energies are from the Fermi level, and states are counted down to −12 eV, or −17 for Si 3p. A shell may have gaps between its marks, so its centre is a mean and needn't be a level. Weight in a distant band can pull a mark far out, and the centre too.", "Densities of states are of both spins, and are converged to about 5%, except beside narrow peaks and in dips. Those at the Fermi level are averaged over about 0.1 eV, so beside a steep edge they take in its tail.", "The rest of the states lies in shells that aren't named, such as most elements' outer s, or in no orbital, as between the atoms. Most metals' empty p shells aren't projected on, so their neighbours' counts and shares take in part of that weight.", "These states are calculated without spin–orbit coupling, which would split Au 5d."], "values": {"filled_shells": {"Ni 3d": {"electrons_per_atom": 8.9, "centre_eV": -3.75, "lower_mark_eV": -5.8, "upper_mark_eV": -2.2}, "Au 5d": {"electrons_per_atom": 9.5, "centre_eV": -5.53, "lower_mark_eV": -7.0, "upper_mark_eV": -3.5}, "Si 3p": {"electrons_per_atom": 2.9, "centre_eV": -5.04, "lower_mark_eV": -9.9, "upper_mark_eV": -1.4}}, "states_at_the_fermi_level_per_eV_per_atom": 0.15, "mean_states_per_eV_per_atom_in_ranges_from_the_fermi_level": {"−1.5 to 0 eV": 0.24, "−0.3 to 0 eV": 0.15, "0 to 0.3 eV": 0.19, "0 to 1.5 eV": 0.31}, "shares_at_the_fermi_level_percent": {"Si 3p": 50, "Ni 3d": 23, "Au 5d": 5, "the rest": 22}, "states_at_the_fermi_level_per_eV_per_atom_of_its_element": {"Ni 3d": 0.11, "Au 5d": 0.077, "Si 3p": 0.12}}, "structure": {"cell": {"a": 3.749, "c": 33.657}, "sites": [["Ni", "3a", 0, 0, 0], ["Ni", "6c", 0, 0, 0.4245], ["Au", "3b", 0, 0, 0.5], ["Si", "6c", 0, 0, 0.0697], ["Si", "6c", 0, 0, 0.2142], ["Si", "6c", 0, 0, 0.3574]], "relaxed_in": "r²SCAN", "starting_structure": "a calculated one from the Materials Project"}, "ground_state": {"method": "r²SCAN", "program": "our DFT code", "energy_above_hull_meV_per_atom": 0, "magnetic_order": "none"}, "notes_on_the_results": {"notes": ["Within 1.5 eV of the Fermi level the density of states, per eV and atom and averaged over about 0.1 eV, is highest (0.58) at the lower end of that range. Within 1.5 eV of the Fermi level it is lowest (0.15) at the Fermi level."]}, "run_times": {"this_property": ["Our DFT code, r²SCAN single point with density of states (10 atoms, 11×11×11 k-mesh, 20×20×20 k-mesh for the density of states): 41 s on 16 vCPUs (Intel Xeon)."]}}